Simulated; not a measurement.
{"material": "amorphous SiO₂/largely crystalline HfO₂ with an oxide layer of 50% Pb and 50% Sr", "family": "dipole layers between amorphous silica and largely crystalline hafnia", "design": {"dopant": "Sr", "codopant": "Pb", "share": 50}, "added_cations_1e14_per_cm2": {"Pb": 3.63, "Sr": 3.63}, "method": "Learned potentials made this structure. NEP89 quenched the two films, and PET-MAD relaxed them, and then, with every mass set to 25 u, melted the middle of the stack at 5000 K, held it at 3200 K for 4.5 ps, cooled it to 1400 K in 9 ps and then to 100 K, and relaxed it. r²SCAN at 500 eV (PAW, Γ point, dipole correction) then relaxed it for up to 12 steps, towards 0.12 eV/Å. Atoms tagged 0 stayed where the potentials put them, and those tagged 2 moved as one body. The undoped stacks' and crystalline oxides' values were calculated beforehand in the DFT code, with the same PAW files. A threshold shift is the vacuum step of a blank, which is the same stack with a layer of HfO₂, less this stack's.", "check_against_measurements": "This method missed its check: for six elements, differences between mean shifts were 0.32 V off, where 0.25 was allowed and predicting no change gives 0.44. That supports a large change's direction, and not its size. The other quantities are unchecked. No measured shift was compared for Pb. Measured with Sr alone, in other stacks: the most negative of five caps of unknown dose (Kirsch et al., Applied Physics Letters, 2008), whose shifts were 0.25 to 0.6 V in size (Sivasubramani et al., VLSI Symposium 2007).", "limits": "There is no silicon channel, gate metal or fixed charge, and the layer was put at the interface by hand. The potentials have no explicit long-range electrostatics. PET-MAD's energies favour large dipoles more than r²SCAN's do, so it probably exaggerates differences between layers. The slab's free faces can set its gap. The melt's height is fixed by an assumed volume for each oxide, which the added thickness mostly repeats.", "note": "This is one small glass. Its step scatters from glass to glass by 0.6 to 1.2 V, depending on the layer, so only the mean of many is a prediction. A state's shares are as the DFT code divides it among the atoms, and another division would give other shares.", "zero_of_the_shifts": "The blank only adds HfO₂ to HfO₂, which should shift nothing, yet its vacuum step lies 0.26 ± 0.05 V from that of the stack with no layer, for an unknown cause. So the zero of these shifts is unsure by about that much, and those from the blank were mostly more negative than the measured ones.", "threshold_shift_of_all_cells_V": {"mean": -1.064, "standard_error": 0.081, "cells": 126, "mean_from_the_stack_with_no_layer": -0.791}, "r2SCAN": {"vacuum_step_hafnia_less_silica_eV": -1.309, "slab_gap_eV": 3.633, "highest_filled_state_shares": {"O": 0.76, "Si": 0.0, "Hf": 0.06, "Pb": 0.17, "Sr": 0.0}, "lowest_empty_state_shares": {"O": 0.4, "Si": 0.0, "Hf": 0.21, "Pb": 0.39, "Sr": 0.0}, "threshold_shift_V": -0.309, "largest_force_left_eV_per_angstrom": 0.042, "dopants": {"Pb": {"effective_coordination_number": 3.23, "oxygen_bond_angstrom": 2.334, "share_of_its_oxygens_on_Si": 0.29, "share_of_its_oxygens_on_Hf": 0.79}, "Sr": {"effective_coordination_number": 5.48, "oxygen_bond_angstrom": 2.554, "share_of_its_oxygens_on_Si": 0.38, "share_of_its_oxygens_on_Hf": 0.86}}, "Si_O_Si_bridges": 44, "oxygens_on_one_Si": 9, "O_O_bonds": 0}, "structure_from_the_learned_potentials": {"cell_angstrom": [10.5, 10.5, 29.0], "elements": "O O O O Si O Si O O O O O Si O O Si Si Si O Si Si O O O Si O Si O O Si O O O Si O O O O O Si Si O O Si O O O O O Si Si O O O O O O Si Si O Si O O O Si Si O O Si O O Si O O Hf Hf O O O O O O O O O Hf Hf O Hf O Hf Hf Hf Hf O O Hf O Hf O O O O O O O O Hf Hf O Hf Hf Hf O O O Hf O O O O O O Hf O Hf O O O O O O Hf Hf O O O Hf O O O O Hf Hf Pb O O Pb O Sr Pb O Sr O Sr O Sr O O Pb", "tags": "1011000011011110101110010000111011011111000100010111010000001110010100101121121211222112121112222122121112122222112222212112111112122121111222121111111111111111", "positions_angstrom": [[3.668, 8.181, 10.187], [8.443, 6.073, 7.738], [6.941, 7.342, 12.08], [4.895, 10.185, 11.541], [9.724, 2.888, 8.22], [2.887, 0.908, 7.924], [4.263, 3.494, 6.892], [10.034, 6.24, 5.728], [0.919, 9.339, 9.898], [2.273, 9.589, 12.017], [4.219, 4.968, 6.225], [9.951, 6.683, 10.117], [3.734, 1.745, 9.069], [5.67, 6.543, 9.813], [1.491, 6.476, 11.745], [7.697, 0.242, 5.749], [2.064, 2.226, 11.706], [8.454, 5.959, 6.105], [7.131, 1.242, 11.21], [2.434, 5.178, 11.66], [6.618, 6.107, 11.058], [3.634, 6.554, 8.087], [2.22, 6.694, 5.922], [9.424, 10.482, 11.282], [1.938, 1.7, 6.838], [7.77, 4.581, 5.515], [6.352, 8.117, 6.009], [4.83, 7.526, 5.864], [7.844, 5.331, 10.277], [5.966, 0.33, 10.489], [9.302, 2.557, 12.056], [3.028, 2.708, 6.136], [8.917, 8.802, 8.869], [9.049, 5.634, 9.208], [8.655, 2.882, 7.032], [9.151, 1.934, 9.433], [1.542, 3.793, 11.496], [5.837, 5.178, 12.15], [3.174, 1.934, 10.567], [8.83, 1.484, 10.979], [7.491, 9.409, 8.392], [9.236, 10.458, 5.306], [0.541, 7.594, 7.823], [0.639, 9.96, 11.381], [6.641, 9.567, 5.277], [3.904, 3.24, 8.484], [10.012, 4.357, 8.854], [6.744, 9.627, 9.786], [6.643, 8.289, 7.592], [4.082, 6.711, 9.618], [9.88, 6.223, 14.408], [4.11, 7.965, 12.792], [7.672, 0.173, 7.383], [9.983, 10.462, 17.671], [0.144, 10.117, 7.59], [0.609, 8.67, 5.422], [5.844, 3.1, 6.721], [0.024, 8.908, 8.671], [0.727, 7.261, 6.223], [7.322, 1.73, 5.197], [10.48, 6.986, 11.626], [0.976, 1.085, 11.526], [3.4, 5.469, 10.42], [1.306, 0.767, 5.665], [0.179, 10.134, 5.96], [3.725, 8.998, 11.59], [0.671, 2.4, 7.638], [9.59, 6.235, 12.757], [3.73, 6.478, 6.489], [7.495, 7.1, 5.463], [5.191, 1.094, 9.299], [7.357, 3.101, 6.104], [9.64, 3.075, 17.654], [9.986, 1.576, 20.148], [7.341, 6.94, 23.375], [9.658, 1.652, 16.119], [7.401, 5.727, 19.114], [8.489, 1.691, 23.803], [3.905, 9.892, 15.433], [8.815, 3.442, 21.99], [4.684, 8.625, 20.17], [6.503, 8.214, 14.714], [3.238, 5.187, 23.8], [0.841, 3.438, 21.797], [0.802, 8.69, 23.755], [0.53, 10.38, 19.452], [9.077, 8.949, 16.503], [8.49, 8.689, 23.803], [5.558, 3.457, 19.591], [6.089, 3.443, 21.79], [8.981, 7.015, 19.514], [5.562, 6.764, 13.715], [5.32, 8.759, 16.323], [7.341, 3.441, 23.376], [3.244, 8.694, 23.799], [6.048, 8.692, 23.744], [4.68, 8.693, 22.27], [8.807, 5.187, 14.958], [9.932, 8.691, 22.281], [3.243, 1.691, 23.799], [5.174, 3.976, 17.716], [3.56, 3.441, 21.982], [9.557, 7.392, 17.715], [3.159, 4.983, 13.092], [2.1, 9.043, 19.375], [3.565, 6.941, 21.99], [5.741, 5.169, 14.977], [4.68, 1.693, 22.269], [7.344, 10.44, 23.376], [0.799, 1.692, 23.758], [9.932, 1.692, 22.282], [2.094, 3.439, 23.38], [3.684, 10.338, 19.528], [0.85, 2.356, 15.363], [8.813, 6.944, 21.985], [6.044, 5.192, 23.747], [2.094, 6.941, 23.38], [6.091, 6.939, 21.788], [0.843, 6.944, 21.796], [3.362, 3.754, 15.572], [3.564, 10.444, 21.983], [9.991, 8.728, 20.16], [2.596, 5.892, 17.488], [2.098, 10.44, 23.381], [4.158, 7.167, 15.317], [5.85, 6.963, 19.571], [7.22, 9.347, 17.02], [4.786, 10.228, 17.918], [4.686, 1.692, 20.075], [0.796, 5.195, 23.748], [5.257, 7.097, 17.636], [8.486, 5.194, 23.799], [4.677, 5.19, 22.272], [1.825, 3.847, 14.417], [6.048, 1.694, 23.743], [4.773, 5.261, 20.159], [9.904, 5.215, 20.095], [9.305, 3.334, 19.526], [7.384, 8.255, 19.697], [8.816, 10.441, 21.99], [0.842, 10.44, 21.8], [6.091, 10.44, 21.79], [4.206, 5.451, 16.585], [9.928, 5.194, 22.275], [2.46, 8.436, 14.461], [0.859, 5.58, 14.612], [2.69, 2.3, 13.203], [7.074, 10.399, 19.249], [9.32, 10.414, 15.129], [3.081, 1.403, 16.567], [8.03, 3.701, 13.387], [7.407, 2.924, 19.259], [8.256, 9.16, 13.119], [9.65, 7.738, 14.925], [4.914, 3.376, 13.464], [8.098, 2.499, 15.362], [7.53, 4.479, 16.807], [10.488, 8.541, 12.125], [2.146, 0.973, 18.79], [2.113, 6.713, 19.52]]}, "structure_after_r2SCAN": {"cell_angstrom": [10.5, 10.5, 29.0], "elements": "O O O O Si O Si O O O O O Si O O Si Si Si O Si Si O O O Si O Si O O Si O O O Si O O O O O Si Si O O Si O O O O O Si Si O O O O O O Si Si O Si O O O Si Si O O Si O O Si O O Hf Hf O O O O O O O O O Hf Hf O Hf O Hf Hf Hf Hf O O Hf O Hf O O O O O O O O Hf Hf O Hf Hf Hf O O O Hf O O O O O O Hf O Hf O O O O O O Hf Hf O O O Hf O O O O Hf Hf Pb O O Pb O Sr Pb O Sr O Sr O Sr O O Pb", "tags": "1011000011011110101110010000111011011111000100010111010000001110010100101121121211222112121112222122121112122222112222212112111112122121111222121111111111111111", "positions_angstrom": [[3.672, 8.193, 10.185], [8.443, 6.073, 7.738], [6.852, 7.193, 12.072], [4.882, 10.176, 11.549], [9.724, 2.888, 8.22], [2.887, 0.908, 7.924], [4.263, 3.494, 6.892], [10.034, 6.24, 5.728], [0.935, 9.222, 9.903], [2.242, 9.636, 12.019], [4.219, 4.968, 6.225], [9.886, 6.706, 10.065], [3.76, 1.736, 9.056], [5.654, 6.492, 9.785], [1.428, 6.439, 11.69], [7.697, 0.242, 5.749], [1.922, 2.222, 11.461], [8.454, 5.959, 6.105], [7.141, 1.211, 11.168], [2.319, 5.114, 11.566], [6.576, 5.978, 11.018], [3.634, 6.554, 8.087], [2.22, 6.694, 5.922], [9.408, 10.438, 11.337], [1.938, 1.7, 6.838], [7.77, 4.581, 5.515], [6.352, 8.117, 6.009], [4.83, 7.526, 5.864], [7.815, 5.243, 10.233], [5.962, 0.294, 10.478], [9.291, 2.51, 12.1], [3.028, 2.708, 6.136], [8.918, 8.832, 8.881], [9.024, 5.61, 9.197], [8.655, 2.882, 7.032], [9.153, 1.93, 9.439], [1.471, 3.766, 11.145], [5.78, 5.008, 12.063], [3.267, 1.94, 10.586], [8.849, 1.448, 10.976], [7.491, 9.409, 8.392], [9.236, 10.458, 5.306], [0.541, 7.594, 7.823], [0.618, 9.918, 11.338], [6.641, 9.567, 5.277], [3.904, 3.24, 8.484], [10.012, 4.357, 8.854], [6.726, 9.58, 9.789], [6.643, 8.289, 7.592], [4.07, 6.712, 9.619], [9.614, 5.908, 14.228], [4.051, 7.919, 12.781], [7.672, 0.173, 7.383], [9.896, 10.067, 17.639], [0.144, 10.117, 7.59], [0.609, 8.67, 5.422], [5.844, 3.1, 6.721], [0.024, 8.908, 8.671], [0.727, 7.261, 6.223], [7.322, 1.73, 5.197], [10.429, 6.959, 11.572], [0.924, 1.053, 11.091], [3.386, 5.488, 10.433], [1.306, 0.767, 5.665], [0.179, 10.134, 5.96], [3.693, 8.992, 11.602], [0.671, 2.4, 7.638], [9.492, 6.156, 12.604], [3.73, 6.478, 6.489], [7.495, 7.1, 5.463], [5.208, 1.062, 9.273], [7.357, 3.101, 6.104], [9.64, 2.74, 17.641], [9.86, 1.155, 20.078], [7.225, 6.517, 23.292], [9.691, 1.262, 16.16], [7.277, 5.29, 19.074], [8.373, 1.267, 23.72], [3.852, 9.663, 15.425], [8.699, 3.018, 21.907], [4.544, 8.18, 20.092], [6.424, 7.962, 14.691], [3.122, 4.763, 23.718], [0.725, 3.014, 21.714], [0.686, 8.266, 23.673], [0.439, 9.968, 19.408], [8.956, 8.586, 16.451], [8.374, 8.265, 23.72], [5.471, 3.059, 19.489], [5.973, 3.019, 21.707], [8.856, 6.606, 19.448], [5.472, 6.556, 13.655], [5.235, 8.459, 16.297], [7.225, 3.017, 23.294], [3.128, 8.27, 23.716], [5.932, 8.268, 23.661], [4.564, 8.269, 22.187], [8.413, 4.922, 14.609], [9.816, 8.267, 22.198], [3.127, 1.267, 23.716], [5.062, 3.592, 17.609], [3.444, 3.017, 21.899], [9.38, 6.979, 17.636], [2.935, 4.811, 13.03], [1.998, 8.625, 19.267], [3.449, 6.518, 21.907], [5.581, 4.904, 14.859], [4.564, 1.269, 22.186], [7.228, 10.016, 23.293], [0.683, 1.268, 23.675], [9.816, 1.268, 22.199], [1.978, 3.016, 23.297], [3.579, 9.923, 19.481], [0.882, 1.969, 15.428], [8.697, 6.52, 21.902], [5.928, 4.768, 23.664], [1.978, 6.517, 23.298], [5.975, 6.516, 21.705], [0.727, 6.52, 21.713], [3.279, 3.472, 15.438], [3.448, 10.02, 21.9], [9.884, 8.307, 20.076], [2.494, 5.562, 17.339], [1.982, 10.017, 23.298], [4.051, 6.922, 15.249], [5.727, 6.552, 19.495], [7.126, 9.035, 17.0], [4.718, 9.852, 17.907], [4.586, 1.302, 19.984], [0.68, 4.771, 23.665], [5.21, 6.724, 17.545], [8.37, 4.77, 23.716], [4.561, 4.767, 22.189], [1.651, 3.54, 14.413], [5.932, 1.27, 23.66], [4.656, 4.843, 20.074], [9.788, 4.813, 20.028], [9.197, 2.93, 19.483], [7.259, 7.838, 19.634], [8.7, 10.017, 21.907], [0.726, 10.016, 21.718], [5.975, 10.016, 21.707], [4.137, 5.132, 16.466], [9.812, 4.77, 22.192], [2.391, 8.272, 14.432], [0.515, 5.154, 14.545], [2.334, 2.197, 13.025], [7.02, 10.025, 19.252], [9.271, 10.073, 15.106], [3.167, 1.215, 16.63], [7.727, 3.156, 13.444], [7.308, 2.498, 19.132], [8.206, 8.961, 13.092], [9.432, 7.377, 14.874], [4.65, 3.183, 13.152], [8.171, 2.181, 15.414], [7.487, 4.182, 16.724], [10.477, 8.497, 12.113], [2.051, 0.573, 18.758], [2.003, 6.302, 19.39]]}, "run_times": ["melt and quench of 2 cells with the learned potential PET-MAD, 64 runs (160 atoms): 3,573 to 6,079 s each on 4 vCPUs (AMD EPYC, Intel Xeon).", "r²SCAN relaxation, 128 runs (160 atoms): 104 to 586 s each on 16 vCPUs (AMD EPYC, Intel Xeon).", "HSE06 single point, 4 runs (160 atoms): 405 to 635 s each on 16 vCPUs (AMD EPYC)."]}